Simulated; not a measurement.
{"formula": "Sc6CBi2", "space_group": "Fm-3m", "property": "plasma frequency and Fermi velocity", "method": {"name": "r²SCAN", "program": "The DFT code and BoltzTraP2 26.3.1", "known_error": "In our tests on 28 metals, its plasma frequencies missed the measured ones by 13% in the median and were mostly too high, most of all in the magnets Fe and FeSn, at 1.7 and 2.6 times the measured."}, "notes": ["BoltzTraP2 interpolated the bands from 104 irreducible k-points. The sums over the Fermi surface are at 300 K, without spin–orbit coupling. The plasma frequency is Drude's, unscreened. All electrons are taken to have one mean free path λ, which isn't calculated. Correlations that make electrons heavier are left out.", "These are the figures of the magnetic order that is given, and can change much with that order.", "The remaining notes are on the crystal's structure and ground state.", "r²SCAN can give a metal moments that are too large, or that the real one lacks, and can choose the wrong order."], "values": {"plasma_frequency_eV": 2.58, "rms_fermi_velocity_1e5_m_per_s": 3.02, "resistivity_times_mean_free_path_1e-16_ohm_m2": 24.0, "spin_polarisation_of_current_percent": -18}, "structure": {"cell": {"a": 9.143}, "sites": [["Sc", "24e", 0.2488, 0, 0], ["C", "4a", 0, 0, 0], ["Bi", "8c", 0.25, 0.25, 0.25]], "relaxed_in": "r²SCAN", "starting_structure": "a calculated one from the Alexandria database"}, "ground_state": {"method": "r²SCAN", "program": "dft", "energy_above_hull_meV_per_atom": 68, "magnetic_order": "ferromagnetic"}, "notes_on_the_results": {"notes": ["The mean plasma frequency is 1.65 eV for the majority spin and 1.98 eV for the minority spin, which add in squares. In these sums the two spins have 0.23 and 0.36 states per eV and atom, with root-mean-square velocities of 3.08 and 2.98 × 10⁵ m/s. With one relaxation time, the current's spin polarisation is 18%, in favour of the minority spin."]}, "run_times": {"this_property": ["r²SCAN single point with band energies (9 atoms, 8×8×8 k-mesh, bands at 20 k-points, spin-polarised): 20 s on 4 vCPUs (AMD EPYC).", "r²SCAN single point with band energies, 4 runs (9 atoms, 8×8×8 k-mesh, spin-polarised): from 10 s (bands at 47 k-points) to 28 s (bands at 320 k-points) on 16 vCPUs (AMD EPYC), summing to 79 s.", "BoltzTraP2, band interpolation and Boltzmann transport, 3 runs (9 atoms): from 4 s (11 bands, 20 irreducible k-points) to 4 s (12 bands, 104 irreducible k-points) on 4 vCPUs (Intel Xeon), summing to 12 s.", "Together these used 23 vCPU-minutes."]}}